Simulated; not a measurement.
{"formula": "BaCaBi4O8", "space_group": "R3m", "property": "electric field gradients and quadrupole couplings", "method": {"name": "r²SCAN", "program": "dft", "known_error": "In our tests on 74 crystals, 83 quadrupole couplings of various elements lay typically 10% from the measured ones, and within 25% four times in five, though small ones can be far off."}, "notes": ["The gradients are for atoms at rest. Vzz is the tensor's principal value of largest size. A coupling is the size of eQVzz/h, for the isotope's tabulated quadrupole moment Q (Stone, IAEA, INDC(NDS)-0833, 2021, and for Bi arXiv:2503.19488). A site's number counts its element's sites in the structure's order. The gradients are calculated with harder PAW data than usual, which can change the gradients at elements other than Bi by about a tenth.", "Spin–orbit coupling is left out, which can move the gradients at and beside Bi. In our tests it moved some heavy elements' by next to nothing, and Bi's in Bi₂Se₃ by over half.", "The remaining notes are on the crystal's structure and ground state.", "The gap in r²SCAN is typically 20 to 30% too narrow, by our tests.", "With spin–orbit coupling a gap in r²SCAN is usually too narrow, so it needn't be nearer the real one than the gap without."], "caution": "Some of these results are doubtful; see the notes after them.", "values": {"sites": {"Ba": {"Vzz_1e21_V_per_m2": -4.4, "asymmetry": 0.0, "isotope": "137Ba", "quadrupole_coupling_size_MHz": 25.1, "highest_NQR_line_MHz": 12.5}, "Ca": {"Vzz_1e21_V_per_m2": -2.13, "asymmetry": 0.0, "isotope": "43Ca", "quadrupole_coupling_size_MHz": 2.1, "highest_NQR_line_MHz": 0.451}, "Bi1": {"Vzz_1e21_V_per_m2": 0.5, "asymmetry": 0.0, "Vzz_axis": "along c (towards a neighbouring O)", "isotope": "209Bi", "quadrupole_coupling_size_MHz": 5.13, "highest_NQR_line_MHz": 0.855}, "Bi2": {"Vzz_1e21_V_per_m2": -27.9, "asymmetry": 0.73, "Vzz_axis": "at 45° to its shortest bond (to O)", "isotope": "209Bi", "quadrupole_coupling_size_MHz": 285, "highest_NQR_line_MHz": 45.4}, "O1": {"Vzz_1e21_V_per_m2": -4.56, "asymmetry": 0.0, "isotope": "17O", "quadrupole_coupling_size_MHz": 2.82, "highest_NQR_line_MHz": 0.847}, "O2": {"Vzz_1e21_V_per_m2": 4.22, "asymmetry": 0.0, "isotope": "17O", "quadrupole_coupling_size_MHz": 2.61, "highest_NQR_line_MHz": 0.783}, "O3": {"Vzz_1e21_V_per_m2": -2.82, "asymmetry": 0.64, "isotope": "17O", "quadrupole_coupling_size_MHz": 1.75, "highest_NQR_line_MHz": 0.491}, "O4": {"Vzz_1e21_V_per_m2": -4.94, "asymmetry": 0.86, "isotope": "17O", "quadrupole_coupling_size_MHz": 3.06, "highest_NQR_line_MHz": 0.828}}}, "structure": {"cell": {"a": 7.097, "c": 17.643}, "sites": [["Ba", "3a", 0, 0, 0], ["Ca", "3a", 0, 0, 0.3725], ["Bi", "3a", 0, 0, 0.7525], ["Bi", "9b", 0.1649, 0.8351, 0.2084], ["O", "3a", 0, 0, 0.1453], ["O", "3a", 0, 0, 0.6288], ["O", "9b", 0.1555, 0.8445, 0.4518], ["O", "9b", 0.191, 0.809, 0.9438]], "relaxed_in": "r²SCAN", "starting_structure": "a calculated one from the Alexandria database"}, "ground_state": {"method": "r²SCAN", "program": "dft", "energy_above_hull_meV_per_atom": 129, "magnetic_order": "none"}, "notes_on_the_results": {"notes": ["By Löwdin's projections, Bi1's p orbital along the axis of Vzz holds 0.57 electrons, and the two across it 0.58 each on average; Bi2's p orbital along the axis of Vzz holds 0.61 electrons, and the two across it 0.54 each on average. These counts move charge from anions to cations, so they compare only between sites with like neighbours, and to about 0.03 electron. In our tests an imbalance of under 0.2 electron followed the gradient poorly.", "Where the asymmetry is near 1, Vzz's sign and axis say little."]}, "run_times": {"this_property": ["r²SCAN single point with electric field gradients (14 atoms, 196 k-points, 800 eV cutoff): 78 s on 4 vCPUs (AMD EPYC).", "r²SCAN single point (14 atoms, 196 k-points): 27 s on 4 vCPUs (AMD EPYC).", "Together these used 7.0 vCPU-minutes."]}}